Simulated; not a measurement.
{"formula": "CaAl4S7", "space_group": "Pmn2_1", "property": "point defect", "of": {"defect": "Si on Al's site", "site": ["Al", "4b", 0.1203, 0.6522, 0.2228]}, "method": {"name": "DD-RSH-CAM supercell at one k-point, with the atoms held where r²SCAN left them after a search in PBEsol, and corrected for its size", "program": "VASP 6.6.1, with our DFT code for the band gap and the permittivities, and pydefect 0.10.1 for the correction", "known_error": "Seventeen donors' levels were 0.19 eV from measured ones on average, but the six deeper than 0.1 eV were 0.4 off and the worst 1.7."}, "notes": ["Only the nearest neighbours are listed, so longer bonds may be left out.", "The remaining notes are on the crystal's structure and ground state.", "The gap in r²SCAN is typically 20 to 30% too narrow, by our tests."], "values": {"host_band_gap_eV": 5.49, "stable_charges": [1, -1], "transition_levels": [{"charges": "+1/-1", "above_valence_band_eV": 3.94, "below_conduction_band_eV": 1.56}]}, "structure": {"cell": {"a": 15.119, "b": 6.263, "c": 6.065}, "sites": [["Ca", "2a", 0, 0.0793, 0], ["Al", "4b", 0.1203, 0.6522, 0.2228], ["Al", "4b", 0.2493, 0.8352, 0.7341], ["S", "2a", 0, 0.812, 0.3603], ["S", "4b", 0.1184, 0.7286, 0.8612], ["S", "4b", 0.1191, 0.3064, 0.3114], ["S", "4b", 0.2448, 0.8176, 0.3543]], "relaxed_in": "r²SCAN", "starting_structure": "a guess, made by putting other elements into another crystal's structure, and relaxing or resizing it with learned potentials"}, "ground_state": {"method": "r²SCAN", "program": "our DFT code", "energy_above_hull_meV_per_atom": 53, "magnetic_order": "none"}, "notes_on_the_results": {"notes": ["Charges from +1 to −1 were calculated, in a supercell of 96 atoms whose images lie 12.5 Å apart. There, at one mean-value k-point, away from Γ, VASP relaxed 13 defect structures with PBEsol, and then, with r²SCAN, the best at each charge that the defect held. A relaxation stops, often at its first step in the second functional, once it is predicted to gain under 4 meV more in the first or 8 meV in the second, and that gain is counted. One that runs out of steps may have up to 50 meV left. The size correction (after Kumagai and Oba) uses a static permittivity of 6.9 to 8.2 by axis. Of two sites it is on the one that is lowest at a charge of +1, by 0.26 eV in PBEsol. Its other charges were started only there, and on another site its levels may differ.", "VASP then ran DD-RSH-CAM on three of the defect's structures and on the perfect cell, with the atoms held. Those are the states that were stable in r²SCAN or might become so, and the hybrid hasn't tested any other charge. The valence-band top is the perfect cell's highest level, moved by r²SCAN's step from its k-point to the true top, and the gap of 5.5 eV is DD-RSH-CAM's by our DFT code. DD-RSH-CAM's share of exact exchange falls from 100% at short range to 24% at long range, which is the inverse of the crystal's electronic permittivity, and is half way between at 0.4 Å.", "As the Fermi level rises through the gap, the defect's charge goes from +1 to −1. (+1/−1) lies 3.94 eV above the valence-band top and 1.56 eV below the conduction-band bottom. It takes more than one electron at once (negative U), and there the charge 0 lies 0.41 eV higher.", "Counting from the valence-band top, the study from r²SCAN's energies, in HSE06's gap of 4.5 eV, has (+1/−1) at 3.32 eV. That puts (+1/−1) 1.20 eV below HSE06's conduction-band bottom.", "At a charge of +1, it has 4 S at 2.12 to 2.17 Å, where Al had 4 S at 2.23 to 2.29 Å. At a charge of −1, it has 3 S at 2.26 to 2.34 Å, where Al had 4 S at 2.23 to 2.29 Å (of which 1 S is now 3.21 Å away), and lies 0.5 Å off the site, and 2 S atoms have moved 0.9 to 1.2 Å away from the defect's site."]}, "run_times": {"this_property": ["Our DFT code, r²SCAN DFPT permittivity and Born charges with their ground state (24 atoms, 18 k-points, further k-points of its own for the field's response): 35 s on 16 vCPUs (Intel Xeon).", "Our DFT code, RPA@r²SCAN dielectric matrix at one q-point with its ground state (24 atoms, 2 k-points, 2,396 empty bands, 100 eV screening cutoff): 3.9 min on 16 vCPUs (Intel Xeon).", "Our DFT code, DD-RSH-CAM single point (24 atoms, 12 k-points): 2.0 min on 16 vCPUs (Intel Xeon).", "Our DFT code, DD-RSH-CAM's screened stand-in single point with band energies (24 atoms, 12 k-points, bands at 5 k-points): 4.5 min on 16 vCPUs (Intel Xeon).", "Our DFT code, r²SCAN single point (24 atoms, 18 k-points): 22 s on 4 vCPUs (AMD EPYC).", "Our DFT code, HSE06 single point with band energies (24 atoms, 12 k-points, bands at 5 k-points): 2.7 min on 16 vCPUs (AMD EPYC).", "Our DFT code, r²SCAN single point with band energies (24 atoms, 36 k-points, bands at 4 k-points): 35 s on 4 vCPUs (AMD EPYC).", "Our DFT code, r²SCAN DFPT Γ-point phonons, permittivity and Born charges with their ground state (24 atoms, 18 k-points, further k-points of its own for the field's response): 76 s on 16 vCPUs (AMD EPYC).", "pydefect, finite-size charge corrections, 14 runs: 2 to 4 s each on 4 vCPUs (AMD EPYC), summing to 38 s.", "Its runs, timed or not, include those on the perfect crystal, and the semilocal search for the defect's structures."]}}